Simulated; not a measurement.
{"formula": "Fr2NaCeBr6", "space_group": "Fm-3m", "property": "relaxed structure and formation energy", "method": {"name": "r²SCAN+U (U = 1 eV on Ce)", "program": "dft", "known_error": "On oxides and halides of Ce and uranium in our tests, it missed measured formation enthalpies by 0.04 eV per atom on average."}, "notes": ["A learned potential took the relaxation's first steps, and DFT finished it. No distortion of lower symmetry was looked for, except any that an order of spins or orbitals brings, so the crystal may be unstable against one.", "The values with spin–orbit coupling rest on a further run, with no atom moved and the spins started along c. All the others leave it out.", "The hull is built from a list of measured and predicted phases of these elements, in the same method. Most of those were relaxed by a learned potential and then loosely by DFT, which in a few left the potential's cell as it was.", "The energies of the metals with a U, and of O₂, F₂ and Cl₂, each have a shift that is fitted to measured formation enthalpies.", "Our list of phases has no other structure of this formula, so none was compared.", "Nearly all the compounds of Fr from which the hull is built are copies of like elements' compounds, so a missing competing phase is likelier than usual.", "Francium has no stable isotope, so this crystal is radioactive.", "The electrons with a U may settle in several states, and this is the lowest that a search found in this cell. The moment on Ce is the spin alone, without the orbital moment, which opposes the spin and is usually larger.", "The formation energy isn't corrected for spin–orbit coupling.", "In our tests on UO₂, CeO₂ and CeF₃, the gap in r²SCAN+U was about 1 to 3 eV too narrow (against the measured gaps in Chen and Kaltsoyannis, J. Phys. Chem. C 126, 11426, 2022; Lukens et al., Chemical Science, 2023; and Itoh et al., Journal of Luminescence, 2009).", "r²SCAN+U can choose the wrong magnetic order, or give one to a crystal that really has none."], "caution": "Some of these results are doubtful; see the notes after them.", "values": {"formation_energy_eV_per_atom": -2.103, "energy_above_hull_meV_per_atom": 0, "band_gap_eV": 2.12, "gap_is_direct": true, "least_direct_gap_eV": 2.12, "density_g_per_cm3": 4.64, "volume_Å3_per_atom": 38.92, "magnetic_order": "ferromagnetic", "kind_of_order_is_decided_in_this_method": false, "net_moment_μB_per_formula_unit": 1.0, "band_gap_with_spin_orbit_eV": 2.07, "dimensions_of_bonding": 3, "is_polar": false, "nearest_neighbours_Å": {"Ce–Br": 2.9, "Na–Br": 2.9, "Fr–Br": 4.1}, "neighbours": {"Fr": "12 Br at 4.10 Å [FrBr₁₂ cuboctahedron]", "Na": "6 Br at 2.90 Å [NaBr₆ octahedron]", "Ce": "6 Br at 2.90 Å [CeBr₆ octahedron]", "Br": "1 Ce at 2.90 Å, 1 Na at 2.90 Å and 4 Fr at 4.10 Å"}, "lowest_mixture_of_other_formulas": [{"formula": "Fr2CeBr5", "space_group": "Pnma", "share_of_atoms": 0.8, "formation_energy_eV_per_atom": -2.159, "structure_is_by_analogy": true}, {"formula": "NaBr", "space_group": "Fm-3m", "share_of_atoms": 0.2, "formation_energy_eV_per_atom": -1.807, "structure_is_from": "the Materials Project"}], "energy_above_that_mixture_meV_per_atom": -14}, "structure": {"cell": {"a": 11.59}, "sites": [["Fr", "8c", 0.25, 0.25, 0.25], ["Na", "4a", 0, 0, 0], ["Ce", "4b", 0.5, 0.5, 0.5], ["Br", "24e", 0.2501, 0, 0]], "relaxed_in": "r²SCAN+U (U = 1 eV on Ce)", "before_relaxation": {"source": "a guess, made by putting other elements into another crystal's structure, with its cell estimated from like compounds, by learned potentials and a fit to DFT's volumes", "space_group": "Fm-3m", "cell": {"a": 11.653}, "sites": [["Fr", "8c", 0.25, 0.25, 0.25], ["Na", "4a", 0, 0, 0], ["Ce", "4b", 0.5, 0.5, 0.5], ["Br", "24e", 0.2495, 0, 0]]}}, "notes_on_the_results": {"notes": ["Through its 6 Br, Na shares corners with 6 Ce. Through its 6 Br, Ce shares corners with 6 Na. That count leaves out Fr.", "The formation energy is relative to bcc Fr (a calculated form, as the solid has never been made), bcc Na, Ce's fitted energy and solid Br₂.", "The relaxed crystal is itself among the listed phases, one built by analogy with a form of Cs₂NaNdBr₆.", "The magnetic order is undecided, since the lowest states are too close to rank with confidence. The spins lie 8.2 Å or more apart and hardly couple, so they would be paramagnetic at all but the lowest temperatures.", "Occupations of the f shells' natural orbitals, out of 1 for each spin, with U = 1 eV on Ce: Ce, majority 1.00, 0.03 × 3, 0.01 × 3 and minority 0.02 × 3, 0.01 × 3, 0.00.", "The band gap is direct, at L. Both edges of the gap belong to the majority spin. The valence bands are as high at W, to within 0.01 eV."]}, "run_times": {"relaxation_and_ground_state": ["The learned potential PET-MAD, first guess at the structure, which DFT may not use (10 atoms): 11 s on 4 vCPUs (AMD EPYC).", "r²SCAN+U single point, 9 runs: from 11 s (10 atoms, 16 k-points, spin-polarised, light settings) to 61 s (20 atoms, 16 k-points, spin-polarised, light settings) on 4 vCPUs, summing to 4.5 min.", "r²SCAN+U search for the lowest filling of the orbitals, 2 runs (10 atoms, 2×2×2 k-mesh, spin-polarised, light settings): 13 to 23 s each on 4 vCPUs (Intel Xeon).", "r²SCAN+U relaxation (10 atoms, 3×3×3 k-mesh, spin-polarised, 4 steps): 1.9 min on 4 vCPUs (Intel Xeon).", "r²SCAN+U relaxation, 3 runs (spin-polarised, 2 steps): from 18 s (10 atoms, 128 k-points) to 36 s (20 atoms, 64 k-points) on 16 vCPUs (AMD EPYC), summing to 76 s.", "r²SCAN+U single point with band energies, 2 runs (10 atoms, 128 k-points, spin-polarised): 20 s (bands at 21 k-points) and 24 s (bands at 22 k-points) on 16 vCPUs (Intel Xeon).", "r²SCAN+U single point with band energies (10 atoms, 16 k-points, bands at 12 k-points, spin-polarised): 53 s on 4 vCPUs (Intel Xeon).", "r²SCAN+U+SOC single point with band energies (10 atoms, 16 k-points, bands at 12 k-points): 43 s on 16 vCPUs (AMD EPYC).", "Together these used 76 vCPU-minutes."]}}